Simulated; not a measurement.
{"formula": "CaGeSe2", "space_group": "Pm", "property": "effective masses", "method": {"name": "r²SCAN+rVV10 without spin–orbit coupling or phonons, as the bare bands' conductivity masses, averaged over each edge's carriers at 300 K", "program": "The DFT code and BoltzTraP2 26.3.1", "known_error": "In our tests against HSE06 with spin–orbit coupling, r²SCAN's mean masses were 8% off for the electrons of 12 semiconductors and 13% off for the holes of nine, which were mostly too light."}, "notes": ["A carrier's mass is the harmonic mean over directions.", "The distance to the next band is the least at one k-point, among the states within 0.1 eV of the edge.", "Coordinates of k are in the reciprocal axes of the conventional cell."], "caution": "The crystal's structure or ground state is in some doubt; see the notes after the results.", "structure": {"cell": {"a": 4.203, "b": 4.056, "c": 5.879, "beta": 91.19}, "sites": [["Ca", "1a", 0, 0, 0], ["Ge", "1b", 0.4433, 0.5, 0.5369], ["Se", "1a", 0.0406, 0, 0.5036], ["Se", "1b", 0.4957, 0.5, 0.9758]], "relaxed_in": "r²SCAN+rVV10", "starting_structure": "a calculated one from the Alexandria database"}, "values": {"electron_mass_mₑ": 0.31, "electron_masses_by_direction_mₑ": {"along b": 0.21, "at 5° from a": 0.24, "at 5° from the normal to the ab plane": 1.2}, "electron_density_of_states_mass_mₑ": 0.75, "effective_density_of_conduction_states_at_300_K_per_cm3": 1.6e+19, "conduction_bottom_at": "near k = (0.5, 0.05, −0.5)", "distance_to_the_next_conduction_band_eV": 0.47, "hole_mass_mₑ": 0.36, "hole_masses_by_direction_mₑ": {"along b": 0.29, "at 16° from a": 0.31, "at 16° from the normal to the ab plane": 0.64}, "hole_density_of_states_mass_mₑ": 0.55, "effective_density_of_valence_states_at_300_K_per_cm3": 1e+19, "valence_top_at": "near k = (0.5, 0.05, −0.5)", "distance_to_the_next_valence_band_eV": 1.92}, "ground_state": {"method": "r²SCAN+rVV10", "program": "dft", "energy_above_hull_meV_per_atom": 37, "magnetic_order": "none"}, "notes_on_the_results": {"notes": ["The remaining notes are on the crystal's structure and ground state.", "At its size, the gap in r²SCAN+rVV10 is typically 20 to 40% too narrow, by our tests, and can be under half the real one."]}, "run_times": {"this_property": ["r²SCAN+rVV10 single point with band energies, 6 runs (4 atoms, 96 k-points): from 7 s (bands at 1 k-point) to 16 s (bands at 320 k-points) on 4 vCPUs (AMD EPYC), summing to 77 s.", "BoltzTraP2, band interpolation and Boltzmann transport (4 atoms, 3 bands, 616 irreducible k-points): 9 s on 4 vCPUs (AMD EPYC).", "Together these used 5.7 vCPU-minutes."]}}